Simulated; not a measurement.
{"formula": "Cu2SiS3", "space_group": "Cc", "property": "refractive index and optical absorption", "method": {"name": "r²SCAN by independent particles, moved to HSE06's gap, without excitons, local fields, phonons or spin–orbit coupling", "program": "dft", "known_error": "In our tests on 54 crystals with direct gaps over 1.2 eV, it missed the refractive index measured below the gap by 3% on average, while Abbe numbers were about a quarter too high, and absorption near the edge was often only half the measured."}, "notes": ["The onsets share the error of HSE06's gap. In our tests on 80 compounds of Cu or Ag, HSE06 missed the measured gap by 0.35 eV on average, and was usually too narrow.", "The remaining notes are on the crystal's structure and ground state.", "r²SCAN puts Cu's and Ag's filled d levels too high, so such a compound's gap is typically 0.6 to 1.1 eV too narrow, and can close."], "structure": {"cell": {"a": 6.308, "b": 11.102, "c": 6.288, "beta": 108.31}, "sites": [["Cu", "4a", 0, 0.0875, 0], ["Cu", "4a", 0.0003, 0.2551, 0.4978], ["Si", "4a", 0.0216, 0.4152, 0.0203], ["S", "4a", 0.3716, 0.4158, 0.117], ["S", "4a", 0.3824, 0.2387, 0.6178], ["S", "4a", 0.3868, 0.0757, 0.1448]], "relaxed_in": "r²SCAN", "starting_structure": "a calculated one from the Materials Project"}, "values": {"refractive_index_at_long_wavelengths": 2.67, "electronic_permittivity": 7.15, "refractive_index_at_589_nm": 2.9, "refractive_index_at_589_nm_by_polarisation": {"nearly perpendicular to the bc plane": 2.85, "along b": 2.89, "at 6° from c": 2.97}, "birefringence_at_long_wavelengths": 0.04, "birefringence_at_589_nm": 0.113, "abbe_number": null, "onset_of_direct_absorption_at_1_per_μm_eV": 2.58, "onset_above_band_gap_eV": 0.12, "onset_of_direct_absorption_at_10_per_μm_eV": 2.89, "direct_absorption_at_589_nm_per_μm": 0, "efficiency_of_an_ideal_solar_cell_0.5_μm_thick_by_direct_absorption_percent": 11.2}, "ground_state": {"method": "r²SCAN", "program": "dft", "energy_above_hull_meV_per_atom": 6, "magnetic_order": "none"}, "notes_on_the_results": {"notes": ["Every transition is moved up by 0.85 eV, which makes the least direct gap 2.46 eV, as in HSE06. That is also its band gap.", "The transition across r²SCAN's least direct gap, at Γ, is allowed: its Kane energy 2|p|²/m is 1.2 eV, as a mean over polarisations. Another strong transition lies only 0.14 eV higher, and isn't counted.", "Some polarisation reaches 1 per μm at 2.48 eV, and at 2.66 eV all of them do, a spread of 0.17 eV.", "Up to 9 eV, the mean ε₂, smoothed, has a peak of 9.4 at 5.1 eV.", "The mean index rises by 0.2875 from 656 to 486 nm, for an Abbe number of 6.6, which doesn't count, since the crystal absorbs at or near those wavelengths.", "Sunlight (AM1.5G) offers 6.7 mA/cm² above the band gap of 2.46 eV, of which a film 500 nm thick on a mirror, with no reflection at its front, absorbs 5.6. With only the radiative loss of a perfect absorber with that gap, a film's efficiency would be 11.2%."]}, "run_times": {"this_property": ["HSE06 single point with band energies (12 atoms, 45 k-points, bands at 4 k-points): 66 s on 16 vCPUs (AMD EPYC).", "r²SCAN single point with independent-particle optics, 2 runs (12 atoms, 100 k-points): 41 s (1 k-point for the optics, 19 empty bands) and 11 min (43 empty bands) on 4 vCPUs (Intel Xeon).", "Together these used 66 vCPU-minutes."]}}